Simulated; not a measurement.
{"property": "capture of carriers at a defect's level", "host": "crystalline InGaZnO₄, with Ga and Zn ordered in rows", "formula": "InGaZnO4", "space_group": "P2/m", "defect": "W on a site of In next to an interstitial O", "symbol": "W_In–O_i", "level": "(+3/+2)", "lies_on": "site 1 of In's 2 kinds (6 O at a mean 2.19 Å in the crystal)", "method": "Every value is calculated by DFT, and not measured, in our plane-wave PAW DFT code. Each is under its method's name: the screened hybrid HSE06; DD-r²SCAN, which is r²SCAN with a share of 1/ε∞ = 0.247 of unscreened exact exchange; the middle-range hybrid HISS; or plain r²SCAN, whose gap is too narrow. The cell has 168 sites, on r²SCAN's lattice, with one mean-value k-point and smooth cutoffs centred on 510 eV (HSE06 and HISS) and 540 eV (DD-r²SCAN and r²SCAN). Each charge's start came from a search of many sites, shapes and spins in r²SCAN and HSE06, on an earlier build. HSE06 relaxed those starts. To find two states that a downhill path joins, one charge's structure is then given the other charge and relaxed. Each method relaxed both states at those spins, and followed each along the line through the minima, with closed shells kept unpolarised. Lower electronic states were searched for at both minima's structures, and not at the other points. The points take a looser SCF tolerance than the default, which moved a test's energy by under 0.2 meV. Where the carrier leaves its orbital on the defect, the difference of the two curves is extended as a straight line. Levels have Kumagai and Oba's correction (Phys. Rev. B 89, 195205), and count from that method's own band edges. The ions beyond the cell are added, as a second vibration that a point charge displaces, to the relaxation energies, Huang–Rhys factors, light, barriers and cross-sections. Cross-sections follow Alkauskas, Yan and Van de Walle (Phys. Rev. B 90, 075202), on each method's anharmonic curves. All take HSE06's electron–phonon coupling with the bands within 26 meV of the edge, uncorrected for the cell's charge, and a point charge's Sommerfeld factor at HSE06's harmonic mean mass. That analysis is by our own code. There is no spin–orbit coupling, dispersion term, vibrational entropy or narrowing of the gap by vibrations.", "lab_check": {"result": "This kind missed most of the marks that were set before it was compared with measurements. Only its levels passed. The figures are HSE06's, mostly for Si, Ge and GaN, and no gate oxide or silicon nitride was checked.", "levels": "Passed in HSE06 and DD-r²SCAN, and missed in the other two. 55 of 57 were found, and missed by 0.13 eV on average (10% of the gap), and by up to 0.67. DD-r²SCAN's missed by 0.13, HISS's by 0.18 and r²SCAN's by 0.28. Differences within a host missed by 0.14 eV, which is 90% of their mean size, though those over 0.2 eV had the right sign in 93% of pairs. The only three in oxides (Ga₂O₃ and ZnO) were all about 0.4 eV too shallow (34 to 71% of their depth). HSE06's gaps of GaN and AlN are 8% too narrow, and the other hybrids' 5 to 16% too wide. Oxides' gaps may be further off.", "relaxation_energies": "Missed. 20 were too large by 0.17 eV on average (53% of the measured mean), as an offset and not a factor, and the other hybrids' were larger still. In GaN about 0.07 eV of that comes from how the measured ones are defined. Changes within a host were good to 28%, and those over 0.1 eV had the right sign in 96% of pairs. Ten phonon energies were 37% too low, largely as they leave out the ions beyond the cell.", "light": "Missed. All 16 energies were too low, by 0.45 eV on average (17%; DD-r²SCAN's missed by 12% and HISS's by 11%) and by up to 1.3 in ZnO, though changes over 0.2 eV within a host all had the right sign. Ten widths in GaN were within 11% on average, but their order was unreliable.", "cross_sections": "Missed badly. 30 of 44 got a value. The 16 that release under three times their relaxation energy were off by a median factor of 10, and by up to 10⁵. The other 14 were off by a median factor of about 6,000, and by up to 10¹⁰ or more, nearly all too low, as were all 7 at attractive centres.", "barriers": "Missed. The cross-sections' own had a value for only 11, which missed by 0.02 eV on average, or as much as their size. Of the 16 classical barriers on the curves, 8 were under 0.1 eV, and the rest were 0.12 to 2.3 eV. So a high barrier or a small cross-section here doesn't show that the real capture is slow."}, "known_error": "A random sample, of 69 levels of 25 defects, was repeated in HSE06 in a cell about twice as large, at one k-point. In gaps over 2 eV the levels moved by 0.3% of the gap on average, the relaxation energies by 1.5% of their mean and the barriers by 5% of theirs. In narrower gaps those were 1.3%, 7% and 27%, the last mostly in a few cases. Cross-sections typically moved under twofold, but at worst by over 10⁵ (in Ge). By the later, fuller set of those repeats, about one in nine distances between the minima, and one in seven Huang–Rhys factors, moved by 10% or more. Searching 26 crossings in all coordinates changed their barriers by about 20% of their mean, and lowered 5 by over 0.1 eV. In a small cell, VASP's HSE06 repeated 172 sums of the two relaxation energies to 0.3% of their mean in the wider gaps, and to 0.5% in the narrower. In one more it ended in another electronic state, and was 55% higher. A barrier that rests on an extended curve is rough. Searching 61 defects again, with three times the random moves, found a lower state at 7 of their 183 stable charges (4%).", "definitions": "Q is the mass-weighted distance along the straight line from the higher charge's minimum (x = 0) to the lower's (x = 1). A charge's relaxation energy is its energy at the other's structure above its own minimum. Its phonon energy is from the cell's curvature along Q about that minimum, and its Huang–Rhys factor counts the phonons in its relaxation. A barrier on the curves is the least classical energy at which the two states meet, with the carrier at its band's edge. Tunnelling or a crossing off the line can make a real activation energy far lower, and a repulsive centre's field adds to it. Marcus's is (released − λ)²/4λ, for the mean relaxation energy λ, where the two are within twofold. A capture is inverted if it releases more than the final charge's relaxation energy. Light's energies are vertical ones, between the level and that band's edge. They're given where they lie in the gap and both charges keep the carrier on the defect, and don't show that it glows. A width is at half height, for a Gaussian. It takes one vibration along the line for all those in the cell, and so is narrower than they would give wherever soft and stiff ones both take part. A cross-section is for direct capture by many phonons alone, into one final structure, and is the coefficient over √(3kT/m), with the density-of-states mass. It leaves out capture through excited or hydrogen-like states, other vibrations, Auger capture and light, so a real one can be far larger. The carrier is taken to be in its band, though many oxides trap holes by themselves. A host's atom between the sites, with an empty site beside it, has sometimes just swung aside by about 1 Å, with its bonds whole. A small v is a vacancy.", "notes_with_values_in_HSE06_unless_they_name_another_method": ["Some of these results are doubtful; see the notes after them."], "band_gap_eV": {"HSE06": 3.02, "DD-r²SCAN": 4.08, "HISS": 4.04, "r²SCAN": 1.79}, "level_above_valence_band_eV": {"HSE06": 1.78, "DD-r²SCAN": 2.18, "HISS": 2.36, "r²SCAN": 0.63}, "distance_between_the_minima_u½Å": {"HSE06": 5.75, "DD-r²SCAN": 5.45, "HISS": 4.64, "r²SCAN": 6.17}, "longest_move_of_an_atom_Å": {"HSE06": 0.53, "DD-r²SCAN": 0.54, "HISS": 0.55, "r²SCAN": 0.55}, "part_of_each_relaxation_energy_from_ions_beyond_the_cell_eV": 0.26, "states": [{"charge": 3, "net_spin_μB": 0, "structure_in_HSE06": "One W lies on a 6-fold site of In, with 6 O at 1.83 to 2.04 Å. One O lies 0.79 Å from a 4-fold site of O, with 1 O at 1.40 Å, 1 W at 2.04 Å and 1 Ga at 2.05 Å. Those two atoms are 2.04 Å apart.", "relaxation_energy_eV": {"HSE06": 3.02, "DD-r²SCAN": 3.33, "HISS": 3.77, "r²SCAN": 1.97}, "phonon_energy_meV": {"HSE06": 36, "DD-r²SCAN": 40, "HISS": 51, "r²SCAN": 30}, "Huang_Rhys_factor": {"HSE06": 81.0, "DD-r²SCAN": 81.0, "HISS": 73.0, "r²SCAN": 60.0}}, {"charge": 2, "net_spin_μB": 1, "structure_in_HSE06": "One O lies between the sites, with 1 O at 1.96 Å, 2 In at 2.14 Å and 1 Ga at 2.24 Å. One W lies on a 6-fold site of In, with 6 O at 1.76 to 2.04 Å. Those two atoms are 3.26 Å apart.", "relaxation_is_a_rough_one_from_an_extended_curve_in": "r²SCAN", "relaxation_energy_eV": {"HSE06": 1.31, "DD-r²SCAN": 1.41, "HISS": 1.18}, "phonon_energy_meV": {"HSE06": 28, "DD-r²SCAN": 32, "HISS": 38, "r²SCAN": 25}, "Huang_Rhys_factor": {"HSE06": 41.0, "DD-r²SCAN": 40.0, "HISS": 28.0, "r²SCAN": 77.0}}], "electron_capture": {"reaction": "W_In–O_i(+3) + e⁻ → W_In–O_i(+2)", "centre": "attractive", "energy_released_eV": {"HSE06": 1.24, "DD-r²SCAN": 1.9, "HISS": 1.68, "r²SCAN": 1.16}, "barrier_rests_on_an_extended_curve_in": "HISS and r²SCAN", "barrier_on_the_curves_eV": {"HSE06": 0.0, "HISS": "0.0 to 0.3, by where the extension begins"}, "Marcus's_barrier_eV": {"r²SCAN": 0.09}, "emitted_light_eV": {"DD-r²SCAN": 0.49, "HISS": 0.51}, "no_cross_section": "No usable electron–phonon coupling was obtained."}, "hole_capture": {"reaction": "W_In–O_i(+2) + h⁺ → W_In–O_i(+3)", "centre": "repulsive", "energy_released_eV": {"HSE06": 1.78, "DD-r²SCAN": 2.18, "HISS": 2.36, "r²SCAN": 0.63}, "Marcus's_barrier_eV": {"r²SCAN": 0.24}, "absorbed_light_that_frees_the_carrier_eV": {"DD-r²SCAN": 3.59, "HISS": 3.54}, "doubts_on_the_cross_section": "The coupling along the line is very weak, as it is where symmetry forbids it, so other vibrations, or a band just past the edge, may carry the capture. A point charge overstates the repulsion of so heavy or weakly screened a carrier.", "direct_multiphonon_cross_section_at_300_K_cm²": {"HSE06": "under 1e-24", "DD-r²SCAN": "under 1e-24", "HISS": "under 1e-24", "r²SCAN": "under 1e-24"}, "in_HSE06": {"coupling_eV_per_u½Å": 0.001, "coupling_taken_at": "W_In–O_i(+3)", "Sommerfeld_factor_at_300_K": 1.3e-06}}, "agreement_between_methods": {"the_level_lies": {"in the gap's upper half": "HSE06, DD-r²SCAN and HISS", "in the gap's lower half": "r²SCAN"}, "the_lower_barrier_on_the_curves_is": {"the electron's": "HSE06 and r²SCAN", "neither, within 0.05 eV or both too high": "DD-r²SCAN"}, "the_electron's_capture_is": {"not inverted": "HSE06 and r²SCAN", "inverted": "DD-r²SCAN and HISS"}, "the_hole's_capture_is": {"not inverted": "HSE06, DD-r²SCAN, HISS and r²SCAN"}, "range_of_λ_among_the_hybrids_as_percent_of_its_mean": 13}, "atoms_in_HSE06": {"orbital_that_takes_the_carrier": "By Löwdin's projections at x = 0.4 and one k-point, which can make like atoms differ, it has 41% on W1 (mostly d), 21% on O2 (mostly p) and 9% on O1 (mostly p), and 1% on the half of the atoms that is furthest from the defect.", "bonds_and_near_distances_that_change_most_Å_from_+3_to_+2": ["In1–O9 2.553 → 3.150", "O2–O1 1.403 → 1.963", "O2–W1 2.843 → 3.256", "W1–O1 2.043 → 1.758", "Ga1–O2 2.514 → 2.235", "In1–O4 2.573 → 2.411"], "columns": "atom | place at x = 0, in Å from the defect's middle | move to x = 1, in Å | moments at x = 0 and 1, in μB | Bader charges likewise", "nearest_atoms": ["W1 | 0.57 0.33 0.78 | -0.06 -0.04 -0.09 | 0.00 0.06 | 3.22 3.20", "O1 | -0.57 -0.33 -0.78 | 0.20 0.11 0.04 | 0.00 0.12 | -0.68 -0.98", "O2 | -1.71 -0.99 -0.30 | -0.36 -0.21 -0.33 | 0.00 0.71 | -0.66 -0.80", "O3 | 1.92 1.08 1.77 | 0.04 0.06 -0.05 | 0.00 0.00 | -1.21 -1.30", "O4 | -0.97 0.95 1.58 | -0.03 0.04 0.01 | 0.00 0.00 | -1.19 -1.25", "O5 | 0.40 -1.39 1.55 | -0.03 0.01 0.03 | 0.00 0.00 | -1.24 -1.25", "O6 | 0.60 1.95 -0.31 | -0.03 0.13 0.03 | 0.00 0.01 | -1.26 -1.29", "O7 | 2.02 -0.54 -0.31 | 0.07 -0.01 0.03 | 0.00 0.01 | -1.29 -1.29", "Ga1 | -1.13 -0.66 -2.72 | -0.06 -0.03 0.11 | 0.00 0.00 | 2.02 2.03", "O8 | 0.49 0.29 -2.95 | -0.04 -0.02 0.01 | 0.00 0.00 | -1.31 -1.31", "In1 | -1.21 3.19 0.34 | 0.03 -0.03 0.22 | 0.00 0.00 | 1.99 1.99", "O9 | -1.23 3.08 -2.21 | 0.01 0.00 -0.38 | 0.00 0.00 | -1.33 -1.34"]}, "curves_in_HSE06": {"columns": "x | Q in u½Å | the cell's energy in eV above its own minimum, of W_In–O_i(+3) | of W_In–O_i(+2). Brackets mark a point that the curve leaves out, as one charge's electrons are changing their state there or before it, and a dash one that wasn't obtained.", "points": ["-0.65 | -3.74 | 2.585 | –", "-0.48 | -2.78 | 1.405 | –", "-0.33 | -1.88 | 0.616 | (1.943)", "-0.18 | -1.02 | 0.174 | (1.428)", "0.00 | 0.00 | 0.000 | 1.046", "0.20 | 1.15 | 0.186 | 0.893", "0.40 | 2.30 | 0.672 | 0.775", "0.60 | 3.45 | 1.347 | 0.447", "0.80 | 4.60 | 2.092 | 0.122", "1.00 | 5.75 | (2.764) | 0.000", "1.22 | 7.00 | (3.309) | 0.158", "1.42 | 8.17 | (3.757) | 0.618", "1.62 | 9.32 | – | 1.421", "1.82 | 10.48 | – | 2.575"]}, "host_crystal": {"primitive_cell_Å": ["6.6346 0.0248 0.0275", "-1.6479 2.8543 0.0000", "1.6985 0.9806 8.6074"], "supercell_matrix": [[-2, -3, 1], [0, 3, -1], [-1, -3, -1]], "nearest_image_Å": 13.2, "means_over_directions_in_r²SCAN": {"optical_permittivity": 4.05, "static_permittivity": 11.9, "mean_longitudinal_optical_phonon_meV": 70}, "masses_of_one_band_and_valley_in_HSE06": {"electron": {"density_of_states": 0.25, "harmonic_mean": 0.25}, "hole": {"density_of_states": 2.1, "harmonic_mean": 1.7}}}, "notes_on_the_results": {"notes_with_values_in_HSE06_unless_they_name_another_method": ["This W_In–O_i(+3) lies 0.13 eV above the lowest that was found at that charge, and so is metastable. The level between the two charges' lowest states is at 1.91 eV from the valence band's edge.", "At the other charge's structure W_In–O_i(+3) has a lower electronic state than the one whose values are given: by 0.42 eV in HSE06 (net spin 2 μB), 0.61 eV in DD-r²SCAN (net spin 2 μB), 0.55 eV in HISS (net spin 2 μB) and 0.43 eV in r²SCAN (net spin 2 μB).", "W_In–O_i(+2) is never the lowest charge (a negative U), by at least 0.45 eV: +3 and +1 are equal at 1.46 eV from the valence band's edge.", "In HSE06, HISS and r²SCAN the carrier changes its orbital on the defect between the minima. The curves keep to one orbital, so barriers beyond that change are less sure.", "In r²SCAN the relaxation energy of W_In–O_i(+3) is from a calculated point that the curves leave out, where the carrier has partly spread. The extended curve passes above it, at 2.59 eV, since the spreading lowers that point and the extension can overshoot."]}, "run_times": ["HSE06 relaxation and search for lower electronic states in our DFT code, 4 runs (169 atoms): 29 to 42 s each on one H100.", "HSE06 in our DFT code: both charges' relaxations, the points of both curves, and the searches for lower electronic states (169 atoms): 393 s on one H100.", "HSE06 relaxation of the perfect supercell, and band edges in the primitive cell, in our DFT code (168 atoms): 20 s on one H200.", "HSE06 electron–phonon couplings with the band edges in our DFT code (169 atoms): 65 s on one H100.", "DD-r²SCAN in our DFT code: both charges' relaxations, the points of both curves, and the searches for lower electronic states (169 atoms): 432 s on one H100.", "DD-r²SCAN relaxation of the perfect supercell, and band edges in the primitive cell, in our DFT code (168 atoms): 27 s on one H200.", "HISS in our DFT code: both charges' relaxations, the points of both curves, and the searches for lower electronic states (169 atoms): 378 s on one H100.", "HISS relaxation of the perfect supercell, and band edges in the primitive cell, in our DFT code (168 atoms): 41 s on one H200.", "r²SCAN in our DFT code: both charges' relaxations, the points of both curves, and the searches for lower electronic states (169 atoms): 1,227 s on 32 vCPUs (Intel Xeon 6975P-C).", "r²SCAN relaxation of the perfect supercell, and band edges in the primitive cell, in our DFT code (168 atoms): 18 s on 32 vCPUs (AMD EPYC)."]}